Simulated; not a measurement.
{"formula": "Rb2Th(AsO4)2", "space_group": "P2_1/c", "property": "relaxed structure and formation energy", "method": {"name": "r²SCAN", "program": "our DFT code", "known_error": "On oxides and halides in our tests, it missed measured formation enthalpies by 0.07 eV per atom and volumes by 1% on average. Its competing phases and elements may have used any of our builds. Put on one zero, their energies agreed within 0.13 meV per atom in nine of ten, but about one magnetic run in fifty ended in another state."}, "notes": ["A learned potential took the relaxation's first steps, and DFT finished it. No distortion of lower symmetry was looked for, except any that an order of spins or orbitals brings, so the crystal may be unstable against one.", "The values with spin–orbit coupling rest on a further run, with no atom moved. All the others leave it out. In our tests on ThN and ThTe, the coupling raised the formation energy by 0.01 eV per atom in our DFT code, but by 0.06 and 0.03 in VASP.", "The hull is built from a list of measured and predicted phases of these elements, in the same method. Most of those were relaxed by a learned potential and then loosely by DFT, which in a few left the potential's cell as it was.", "In our tests the cohesive energies of Th to Cm missed by up to 1 eV per atom.", "A label such as Rb1 counts that element's sites, in the structure's order.", "The formation energy is relative to bcc Rb, fcc Th, black As (not its usual form) and O₂ molecules.", "Our list of phases has no other structure of this formula, so none was compared.", "Thorium has no stable isotope, so this crystal is radioactive.", "The gap in r²SCAN is typically 20 to 30% too narrow, by our tests."], "structure": {"cell": {"a": 8.052, "b": 11.46, "c": 10.131, "beta": 116.78}, "sites": [["Rb", "4e", 0.1486, 0.1259, 0.0486], ["Rb", "4e", 0.3347, 0.1144, 0.4568], ["Th", "4e", 0.2562, 0.6388, 0.2781], ["As", "4e", 0.0651, 0.6383, 0.8519], ["As", "4e", 0.4626, 0.6325, 0.6336], ["O", "4e", 0.0357, 0.0153, 0.7404], ["O", "4e", 0.0346, 0.2408, 0.2497], ["O", "4e", 0.0654, 0.6423, 0.019], ["O", "4e", 0.2367, 0.6066, 0.5153], ["O", "4e", 0.2829, 0.652, 0.8684], ["O", "4e", 0.4319, 0.02, 0.7494], ["O", "4e", 0.4515, 0.1453, 0.9907], ["O", "4e", 0.488, 0.7422, 0.2287]], "relaxed_in": "r²SCAN", "before_relaxation": {"source": "a measured one from the Crystallography Open Database", "space_group": "P2_1/c", "cell": {"a": 8.038, "b": 11.451, "c": 10.102, "beta": 116.78}, "sites": [["Rb", "4e", 0.1493, 0.1251, 0.0497], ["Rb", "4e", 0.3352, 0.1143, 0.4556], ["Th", "4e", 0.2562, 0.6391, 0.2779], ["As", "4e", 0.0642, 0.6376, 0.8516], ["As", "4e", 0.4628, 0.6323, 0.6345], ["O", "4e", 0.0339, 0.0146, 0.7387], ["O", "4e", 0.0354, 0.2402, 0.2504], ["O", "4e", 0.065, 0.642, 0.019], ["O", "4e", 0.2362, 0.6067, 0.516], ["O", "4e", 0.281, 0.6527, 0.8693], ["O", "4e", 0.4339, 0.0196, 0.749], ["O", "4e", 0.4513, 0.1436, 0.9899], ["O", "4e", 0.4903, 0.7416, 0.2307]]}}, "values": {"formation_energy_eV_per_atom": -2.306, "energy_above_hull_meV_per_atom": 0, "cohesive_energy_eV_per_atom": 5.07, "band_gap_eV": 5.0, "gap_is_direct": false, "least_direct_gap_eV": 5.02, "density_g_per_cm3": 5.42, "volume_Å3_per_atom": 16.05, "magnetic_order": "none", "formation_energy_with_spin_orbit_eV_per_atom": -2.305, "band_gap_with_spin_orbit_eV": 4.98, "least_direct_gap_with_spin_orbit_eV": 5.0, "dimensions_of_bonding": 3, "is_polar": false, "nearest_neighbours_Å": {"As–O": 1.68, "Th–O": 2.37, "Rb–O": 2.76}, "neighbours": {"Rb1": "10 O at 2.76 to 3.50 Å [1 more O at 4.10 Å]", "Rb2": "10 O at 2.79 to 3.72 Å and 3 Rb (1 at 3.55, 1 at 3.64 and 1 at 3.71 Å) [1 more O at 3.87 Å]", "Th": "8 O at 2.37 to 2.54 Å", "As1 and As2": "4 O at 1.68 to 1.70 Å [AsO₄ tetrahedron, angles 99 to 114°]", "O1": "1 As at 1.68 Å, 1 Th at 2.41 Å and 3 Rb (1 at 3.10, 1 at 3.12 and 1 at 3.50 Å)", "O2 and O8": "1 As at 1.69 to 1.70 Å, 1 Th at 2.44 to 2.52 Å and 3 Rb at 2.79 to 3.28 Å", "O3": "1 As at 1.69 Å, 1 Th at 2.37 Å and 2 Rb at 3.07 and 3.36 Å", "O4 and O7": "1 As at 1.69 Å, 1 Th at 2.46 to 2.51 Å and 2 Rb at 2.76 to 2.88 Å", "O5": "1 As at 1.69 Å, 1 Th at 2.54 Å and 2 Rb at 2.81 and 3.16 Å", "O6": "1 As at 1.70 Å, 1 Th at 2.40 Å and 3 Rb (1 at 2.91, 1 at 3.49 and 1 at 3.72 Å)"}, "shortest_distances_of_other_pairs_Å": {"Rb–As": 3.49}, "lowest_mixture_of_other_formulas": [{"formula": "Rb5As3O10", "space_group": "P2_12_12_1", "share_of_atoms": 0.462, "formation_energy_eV_per_atom": -1.782, "structure_is_by_analogy": true}, {"formula": "RbTh2(AsO4)3", "space_group": "C2/c", "share_of_atoms": 0.462, "formation_energy_eV_per_atom": -2.45, "structure_is_by_analogy": true}, {"formula": "ThO2", "space_group": "Fm-3m", "share_of_atoms": 0.077, "formation_energy_eV_per_atom": -4.194, "structure_is_from": "the Materials Project"}], "energy_above_that_mixture_meV_per_atom": -30}, "measured": ["Measured at an unlisted temperature: a = 8.038 Å, b = 11.451 Å, c = 10.102 Å and β = 116.78° (Yu et al., Inorganic Chemistry, 2014; COD 4341197). The relaxed volume is 0.5% larger. In the measured cell, the relaxed fractional coordinates put every atom within 0.03 Å of its measured place.", "Measured: volume 15.96 Å³/atom (293 K, diffraction)."], "notes_on_the_results": {"notes": ["Through its 8 O, Th shares edges with 2 As, and corners with 4 As. Through its 4 O, each As shares an edge with 1 Th, and corners with 2 Th. That count leaves out Rb.", "The relaxed crystal is itself among the listed phases, one from the Materials Project, and the Materials Project or the COD lists a sample in its space group.", "No moments survive from a start with parallel spins.", "The band gap is indirect, from a point near k = (0.18, 0.05, 0.06) to Γ. At their nearest, the two edges' k-points lie 0.18 Å⁻¹ apart. The least direct gap lies at Γ. Here k is in the reciprocal axes of the conventional cell."]}, "run_times": {"relaxation_and_ground_state": ["The learned potential PET-MAD, first guess at the structure, which DFT may not use (52 atoms): 20 s on 4 vCPUs (Intel Xeon).", "Our DFT code, r²SCAN single point, 2 runs (52 atoms): 19 s (12 k-points, spin-polarised) and 23 s (48 k-points) on 16 vCPUs (AMD EPYC).", "Our DFT code, r²SCAN single point (52 atoms, 8 k-points): 33 s on 4 vCPUs (AMD EPYC).", "Our DFT code, r²SCAN relaxation (52 atoms, 12 k-points, 6 steps): 29 s on 16 vCPUs (AMD EPYC).", "Our DFT code, r²SCAN single point with band energies, 3 runs (52 atoms, 12 k-points): from 20 s (bands at 15 k-points) to 42 s (bands at 63 k-points) on 16 vCPUs (AMD EPYC), summing to 83 s.", "Our DFT code, r²SCAN+SOC single point with band energies (52 atoms, 8 k-points, bands at 15 k-points): 59 s on 16 vCPUs (AMD EPYC).", "Together these used 60 vCPU-minutes."]}}